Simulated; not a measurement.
{"formula": "BaHgSn2Cl8", "space_group": "P-1", "property": "relaxed structure and formation energy", "method": {"name": "r²SCAN+rVV10", "program": "dft"}, "notes": ["DFT took every step of the relaxation. No distortion of lower symmetry was looked for, except any that an order of spins or orbitals brings, so the crystal may be unstable against one.", "The values with spin–orbit coupling rest on a further run, with no atom moved. All the others leave it out.", "The hull is built from a list of measured and predicted phases of these elements, in the same method. Most of those were relaxed by a learned potential and then loosely by DFT, which in a few left the potential's cell as it was.", "A label such as Cl1 counts that element's sites, in the structure's order.", "Our list of phases has no other structure of this formula, so none was compared.", "The gap of a halide in r²SCAN+rVV10 is typically 25 to 35% too narrow, by our tests."], "caution": "Some of these results are doubtful; see the notes after them.", "values": {"formation_energy_eV_per_atom": -1.516, "energy_above_hull_meV_per_atom": 81, "cohesive_energy_eV_per_atom": 3.22, "band_gap_eV": 3.04, "gap_is_direct": false, "least_direct_gap_eV": 3.15, "density_g_per_cm3": 4.08, "volume_Å3_per_atom": 29.16, "magnetic_order": "none", "formation_energy_with_spin_orbit_eV_per_atom": -1.51, "band_gap_with_spin_orbit_eV": 3.03, "least_direct_gap_with_spin_orbit_eV": 3.15, "dimensions_of_bonding": 3, "is_polar": false, "nearest_neighbours_Å": {"Hg–Cl": 2.33, "Sn–Cl": 2.58, "Ba–Cl": 3.01}, "neighbours": {"Ba": "8 Cl (6 at 3.01 to 3.18 and 2 at 3.74 Å) [distorted BaCl₈ hexagonal bipyramid]", "Hg": "6 Cl (2 at 2.33, 2 at 3.04 and 2 at 3.09 Å, the nearest two 180° apart)", "Sn": "6 Cl (4 at 2.58 to 2.93 and 2 at 3.29 to 3.35 Å) [1 more Cl at 3.73 Å]", "Cl1": "1 Hg at 2.33 Å and 1 Ba at 3.16 Å", "Cl2": "1 Sn at 2.58 Å, 1 Hg at 3.09 Å and 1 Ba at 3.18 Å", "Cl3": "2 Sn at 2.78 and 3.29 Å and 2 Ba at 3.01 and 3.74 Å", "Cl4": "2 Sn at 2.60 and 2.93 Å and 1 Hg at 3.04 Å"}, "lowest_mixture_of_other_formulas": [{"formula": "SnCl2", "space_group": "Pnma", "share_of_atoms": 0.375, "formation_energy_eV_per_atom": -1.218, "structure_is_from": "the Materials Project"}, {"formula": "BaSnCl6", "space_group": "C2/c", "share_of_atoms": 0.333, "formation_energy_eV_per_atom": -1.916, "structure_is_from": "our own calculations"}, {"formula": "HgCl", "space_group": "I4/mmm", "share_of_atoms": 0.167, "formation_energy_eV_per_atom": -0.738, "structure_is_from": "the Materials Project"}, {"formula": "BaCl2", "space_group": "Pnma", "share_of_atoms": 0.125, "formation_energy_eV_per_atom": -3.03, "structure_is_from": "the Materials Project"}], "energy_above_that_mixture_meV_per_atom": 81, "lower_form_from_a_second_start": {"space_group": "P-1", "cell": {"a": 5.324, "b": 7.329, "c": 9.26, "alpha": 83.19, "beta": 89.88, "gamma": 89.47}, "sites": [["Ba", "1a", 0, 0, 0], ["Hg", "1b", 0, 0, 0.5], ["Sn", "2i", 0.5073, 0.456, 0.7407], ["Cl", "2i", 0.5017, 0.7949, 0.4269], ["Cl", "2i", -0.0007, 0.8056, 0.7174], ["Cl", "2i", 0.4969, 0.2418, 0.9914], ["Cl", "2i", -0.0043, 0.3386, 0.7609]]}}, "structure": {"cell": {"a": 5.177, "b": 7.452, "c": 9.093, "alpha": 88.41, "beta": 87.21, "gamma": 87.61}, "sites": [["Ba", "1a", 0, 0, 0], ["Hg", "1b", 0, 0, 0.5], ["Sn", "2i", 0.5741, 0.503, 0.7279], ["Cl", "2i", 0.2833, 0.9382, 0.2989], ["Cl", "2i", 0.1942, 0.7381, 0.7443], ["Cl", "2i", 0.3932, 0.2851, 0.9611], ["Cl", "2i", 0.2637, 0.3447, 0.5611]], "relaxed_in": "r²SCAN+rVV10", "before_relaxation": {"source": "a calculated one from the Alexandria database", "space_group": "P-1", "cell": {"a": 6.793, "b": 6.941, "c": 8.977, "alpha": 89.98, "beta": 85.65, "gamma": 89.56}, "sites": [["Ba", "1a", 0, 0, 0], ["Hg", "1b", 0, 0, 0.5], ["Sn", "2i", 0.487, 0.505, 0.7369], ["Cl", "2i", 0.2186, 0.9015, 0.2924], ["Cl", "2i", 0.2549, 0.8099, 0.7401], ["Cl", "2i", 0.2743, 0.3488, 0.9719], ["Cl", "2i", 0.2761, 0.3403, 0.5457]]}}, "notes_on_the_results": {"notes": ["The crystal's relaxation moved far from the starting structure.", "Through its 8 Cl, Ba shares edges with 2 Ba, 2 Hg and 4 Sn, and corners with 4 Sn. Through its 6 Cl, Hg shares edges with 2 Ba, and corners with 8 Sn. Through its 6 Cl, Sn shares edges with 2 Ba and 2 Sn, and corners with 2 Ba and 4 Hg.", "Started from a learned potential's guess instead, DFT relaxes the crystal into another form, with space group P-1 and 29.90 Å³ per atom, which is 25 meV per atom lower, and which the energy above the hull doesn't count.", "Neighbours in that form: Ba has 8 Cl (4 at 3.12 and 4 at 3.19 Å) [BaCl₈ cube]. Hg has 6 Cl (2 at 2.32, 2 at 3.16 and 2 at 3.17 Å, the nearest two 180° apart) [2 more Cl at 3.66 Å]. Sn has 4 Cl at 2.54 to 2.86 Å [SnCl₄, all to one side, with angles of 77 to 144°]. Cl1 has 1 Sn at 2.54 Å and 2 Hg at 3.16 and 3.17 Å. Cl2 has 1 Hg at 2.32 Å and 1 Ba at 3.12 Å. Cl3 has 1 Sn at 2.64 Å and 2 Ba at 3.19 Å. Cl4 has 2 Sn at 2.73 and 2.86 Å and 1 Ba at 3.12 Å.", "In that form the strongest bonds, judged by their lengths, form layers, and the shortest contact between those is Cl–Cl at 3.40 Å.", "The other values and the later notes are of the crystal, and not of that form.", "The formation energy is relative to bcc Ba, solid Hg, grey Sn and Cl₂ molecules.", "No moments survive from a start with parallel spins.", "The band gap is indirect, from a point near k = (0.42, 0, 0.39) to the zone-boundary point k = (0, 0.5, 0). The least direct gap lies at a point near k = (0.13, 0.17, 0.2). Here k is in the reciprocal axes of the conventional cell."], "on_the_method": {"known_error": "On compounds with a large volume per atom in our tests, it missed measured formation enthalpies by 0.06 eV per atom and volumes by 1.7% on average. Its competing phases and elements may have used any of our builds. Put on one zero, their energies agreed within 0.13 meV per atom in nine of ten, but about one magnetic run in fifty ended in another state."}}, "run_times": {"relaxation_and_ground_state": ["The learned potential PET-MAD, first guess at the structure, which DFT may not use (12 atoms): 11 s on 4 vCPUs (Intel Xeon).", "r²SCAN+rVV10 single point, 2 runs (12 atoms, spin-polarised): 7 s (24 k-points) and 8 s (30 k-points) on 16 vCPUs.", "r²SCAN+rVV10 single point (12 atoms, 18 k-points): 13 s on 4 vCPUs (Intel Xeon).", "r²SCAN+rVV10 relaxation, 7 runs (12 atoms): from 6 s (32 k-points, 2 steps) to 31 s (32 k-points, 8 steps) on 16 vCPUs, summing to 94 s.", "r²SCAN+rVV10 single point with band energies, 3 runs (12 atoms, 32 k-points): from 5 s (bands at 66 k-points) to 8 s (bands at 30 k-points) on 16 vCPUs, summing to 20 s.", "r²SCAN+rVV10+SOC single point with band energies (12 atoms, 18 k-points, bands at 16 k-points): 16 s on 16 vCPUs (Intel Xeon).", "Together these used 40 vCPU-minutes."]}}